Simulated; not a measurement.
{"subject": "Segregation of Zn to the coherent interface of Ir(111) with Ru(0001)", "series": ["Guests at the coherent interface of Ir(111) with Ru(0001), in which the guest changes", "Zn at the interfaces of Ir (fcc), in which the other material or the faces that meet changes"], "method": "Plane-wave PAW r²SCAN, at a cutoff of 570 eV, with no spin–orbit coupling, zero-point energy or entropy. The periodic cell has 120 sites and one guest for every 0.77 nm² of the interface, 9.4 Å from its images. Its size is fixed, and its second interface, whose atoms are held, is 13.3 Å away across the Ir. The learned potential PET-MAD proposed forms at the interface from 16 starts. r²SCAN relaxed 2 of those forms, mostly the likeliest to be lowest. The perfect crystal, in a cell of 108 sites, was searched likewise. The starts had the guest both on sites and in holes, and an atom that it replaces goes to the perfect crystal. A guest beside a vacancy wasn't tried, and a large one may lie lower there. Nor was it tried on the sites of the Ru or inside that, where it may lie lower. Relaxations ran to 0.015 eV/Å, looser than the program's default, on 6 k-points with a Gaussian smearing of 0.25 eV. Each energy is a single point on 36 k-points, at a smearing of 0.15 eV, with a search for lower electronic states, extrapolated to no smearing. In those the program solves a few k-points and interpolates to the rest, which isn't its default, and the search's trials take a coarser mesh. The other cells' meshes are about as dense. The other methods are such single points on r²SCAN's lowest structures, scaled to their own volume of Ir: PBEsol (360 eV, lengths × 0.9959) and RPBE (360 eV, lengths × 1.011). Neighbours are an element's atoms up to 1.25 times as far as its nearest. A segregation energy is a form's energy less that of the guest's lowest form in the perfect crystal, so a negative one means that the interface binds it. Whether the guest would dissolve or precipitate isn't tested.", "known_errors": "In our tests on 6 cases at interfaces, twice the area moved the lowest segregation energy by 0.04 eV on average (8% of the mean size, and at most 0.11 eV), and the change in the work of separation by 0.07 eV on average (8% of the mean size, and at most 0.18 eV). Harder searches on other potentials found a form over 0.05 eV lower, in the bulk or at the interface, in none of 20 random cases, and on the faces in 4 of 20. None of those tests had a compound wire or SiO2. ", "lab_check": "Too few measurements could be compared to pass or fail our segregation energies at interfaces. Against the only one, a loosely measured enthalpy at Al's interface with Al₂O₃, r²SCAN bound the guest too weakly, by 57% of the measured size.", "clean_interface": {"method": "r²SCAN", "surface_cells_of_wire_and_partner": [1, 1], "angle_between_their_shortest_lattice_vectors_deg": 0.0, "wire_strain_percent": 0, "partner_principal_strains_percent": [0.5, 0.5], "wire_thickness_A": 13.3, "partner_thickness_A": 8.5, "wire_atoms_in_a_full_layer": 12, "wire_atoms_added_at_the_interface": 0, "wires_outer_layers": [{"atoms": 12, "spacing_from_the_partners_first_layer_A": 2.17}], "pairs_across_the_interface": {"Ir-Ru": {"shortest_A": 2.68, "within_3.44_A": {"pairs_per_nm2": 46.9, "mean_A": 2.68}}}, "work_of_separation_J_m2": 5.48, "work_of_parting_one_layer_within_the_wire_J_m2": 4.76, "found_by": "learned potentials' searches over translations and the number of the wire's atoms, with the lowest forms relaxed in r²SCAN. The orientation and termination were chosen, and the interface was kept sharp."}, "in_the_perfect_crystal": [{"form": "in place of Ir", "r²SCAN": {"site_without_the_guest": {"neighbours": "12 Ir at a mean 2.72 Å", "Voronoi_volume_A3": 14.2}, "guest_to_neighbours_A": {"Ir": [2.72, 2.72, 2.72, 2.72, 2.72, 2.72, 2.72, 2.72, 2.72, 2.72, 2.72, 2.72]}, "guest_Voronoi_volume_A3": 14.3, "largest_move_of_the_host_A": 0.02, "guest_Bader_charge_e": 0.7}}], "at_the_interface": [{"form": "in place of Ir, 3.3 Å from the plane", "such_places_per_nm2": 15.62, "r²SCAN": {"site_without_the_guest": {"neighbours": "12 Ir at a mean 2.72 Å", "Voronoi_volume_A3": 14.3}, "guest_to_neighbours_A": {"Ir": [2.72, 2.72, 2.72, 2.72, 2.72, 2.72, 2.73, 2.73, 2.73, 2.74, 2.74, 2.74]}, "guest_Voronoi_volume_A3": 14.4, "largest_move_of_the_host_A": 0.01, "guest_Bader_charge_e": 0.69, "segregation_energy_eV": -0.01}}, {"form": "in place of Ir, 1.1 Å from the plane", "such_places_per_nm2": 15.62, "r²SCAN": {"site_without_the_guest": {"neighbours": "3 Ru at a mean 2.68 Å and 9 Ir at a mean 2.73 Å", "Voronoi_volume_A3": 14.1}, "guest_to_neighbours_A": {"Ir": [2.71, 2.71, 2.72, 2.73, 2.73, 2.73, 2.73, 2.73, 2.73], "Ru": [2.72, 2.72, 2.72]}, "guest_Voronoi_volume_A3": 14.3, "largest_move_of_the_host_A": 0.02, "guest_Bader_charge_e": 0.61, "segregation_energy_eV": 0.38}}], "lowest_form": {"segregation_energy_eV": {"r²SCAN": -0.01, "PBEsol": -0.01, "RPBE": -0.01}, "agreement": "In r²SCAN, PBEsol and RPBE the value is within 0.05 eV of zero."}, "cohesion": {"method": "The cell is parted between its two materials by 13 Å of vacuum, with a dipole correction, and relaxed. The change in the work of separation is the guest's energy on the faces less that in its lowest form at the interface (Rice and Wang's measure), so a positive one strengthens it and a negative one embrittles it. This is ideal brittle parting, with no plasticity, and it matters only as far as the guest gathers there. r²SCAN relaxed 5 of the potential's forms on the faces. The two materials stay joined at the cell's second interface.", "lab_check": "This sort missed its lab check, of the sign of a guest's effect on adhesion. With the guest in the lowest form that counted on either face, r²SCAN (in some cases r²SCAN+rVV10) had the right sign in 12 of 13 cases where it lowers a measured adhesion, and in 6 of 11 where it raises one (3 of 11 before we found values on oxides' faces unsound, and stopped counting them). With the guest kept on the wire's face those were 9 of 13 and 9 of 11. Most of the measurements are loose, and a bare face can be far more reactive than a real one.", "doubts": ["Some of these results are doubtful; see the notes after them."], "with_the_guest_on_the_face_of_the_wire": {"form": "in place of Ir, 0.3 Å beyond the outermost plane of the face of Ir", "r²SCAN": {"site_without_the_guest": {"neighbours": "9 Ir at a mean 2.71 Å"}, "guest_to_neighbours_A": {"Ir": [2.74, 2.74, 2.74, 2.75, 2.75, 2.75, 2.88, 2.88, 2.88]}, "largest_move_of_the_host_A": 0.02, "guest_Bader_charge_e": 0.57, "change_in_work_function_eV": -0.08, "segregation_energy_eV": -0.63}, "change_in_work_of_separation_eV_per_guest": {"r²SCAN": -0.62, "PBEsol": -0.68, "RPBE": -0.64}, "at_this_coverage": {"r²SCAN": {"J_m2": -0.13, "percent_of_the_clean_work": -2.4}}, "agreement": "The methods agree on the sign. In r²SCAN, PBEsol and RPBE it lowers the work of separation of the interface. They span 0.06 eV, or 9% of the largest."}, "with_the_guest_on_the_face_of_the_other_material": {"form": "added, 2.0 Å beyond the outermost plane of the face of Ru", "r²SCAN": {"guest_to_neighbours_A": {"Ru": [2.55, 2.55, 2.55]}, "largest_move_of_the_host_A": 0.06, "guest_Bader_charge_e": 0.2, "change_in_work_function_eV": -0.41, "segregation_energy_eV": -0.17}, "change_in_work_of_separation_eV_per_guest": {"r²SCAN": -0.17, "PBEsol": -0.35, "RPBE": -0.39}, "at_this_coverage": {"r²SCAN": {"J_m2": -0.04, "percent_of_the_clean_work": -0.6}}, "agreement": "The methods agree on the sign. In r²SCAN, PBEsol and RPBE it lowers the work of this parting, which isn't the easiest. They span 0.22 eV, or 56% of the largest."}, "notes_on_the_results": {"doubts": ["The clean Ir parts more easily within itself, so this isn't where the joint would break, and its own atoms may also gain by staying on the other face."]}}, "structure": {"about": "The lowest form at the interface, relaxed in r²SCAN, in Å, from the guest outwards. The interface is normal to z.", "cell": [[8.156, 4.709, 0.0], [-8.156, 4.709, 0.0], [0.0, 0.0, 21.83]], "atoms": "Zn 0.00 0.00 0.00; Ir 1.36 -2.35 -0.02; Ir -1.36 2.35 -0.02; Ir 2.72 0.00 -0.02; Ir 1.36 2.35 -0.02; Ir -1.36 -2.35 -0.02; Ir -2.72 0.00 -0.02; Ir 1.36 0.79 -2.24; Ir 0.00 -1.57 -2.24; Ir -1.36 0.78 -2.24; Ir 1.37 -0.79 2.24; Ir 0.00 1.58 2.24; Ir -1.37 -0.79 2.24; Ir 0.00 -3.13 2.22; Ir -2.71 1.56 2.22; Ir 2.71 -1.57 -2.22; Ir 0.00 3.13 -2.22; Ir 2.71 1.57 2.22; Ir -2.71 -1.56 -2.22; Ru 1.36 0.78 4.41; Ru 0.00 -1.57 4.41; Ru -1.36 0.78 4.41; Ir 4.08 2.35 -0.02; Ir 0.00 -4.71 -0.02; Ir -4.08 2.35 -0.02; Ir -2.72 -3.14 2.23; Ir -4.08 -0.79 2.23; Ir 4.08 0.79 -2.23; Ir 2.72 3.14 -2.23; Ir 2.72 -3.14 2.23; Ir -1.36 3.93 2.23; Ir 4.08 -0.79 2.23; Ir 1.36 -3.93 -2.23; Ir -2.72 3.14 -2.23; Ir -4.08 0.79 -2.23; Ir -1.36 -0.78 -4.45; Ir 1.36 -0.78 -4.45; Ir 0.00 1.57 -4.45; Ru 2.71 -1.57 4.40; Ru 0.00 3.13 4.40; Ru -2.72 -1.57 4.40; Ir 5.44 0.00 -0.02; Ir -5.44 0.00 -0.02; Ir 0.00 -3.14 -4.45; Ir -2.72 1.57 -4.45; Ir 2.72 1.57 -4.45; Ru 4.07 0.78 4.40; Ru 2.71 3.14 4.40; Ru 1.36 -3.92 4.40; Ru -2.72 3.14 4.40; Ru -4.08 0.78 4.40; Ir -2.71 -3.14 -4.45; Ir -4.07 -0.78 -4.45; Ir 2.71 -3.14 -4.45; Ir -1.36 3.92 -4.45; Ir 4.08 -0.78 -4.45; Ir 1.36 3.92 -4.45; Ir 0.00 0.00 -6.66; Ru 1.36 -0.79 6.52; Ru 0.00 1.57 6.52; Ru -1.36 -0.79 6.52; Ir -6.80 -0.78 2.23; Ir 6.80 0.78 -2.23; Ir -2.72 0.00 -6.67; Ir -1.36 -2.35 -6.67; Ir 2.72 0.00 -6.67; Ir 1.36 -2.35 -6.67; Ir 1.36 2.35 -6.67; Ir -1.36 2.36 -6.67; Ru 2.72 1.57 6.51; Ru 0.00 -3.14 6.51; Ru -2.72 1.57 6.51; Ru 4.08 -0.79 6.51; Ru 1.36 3.92 6.51; Ru -4.08 -0.79 6.51; Ru 6.79 0.79 4.40; Ir 0.00 -4.70 -6.66; Ir -4.07 2.35 -6.66; Ir 4.07 2.35 -6.66; Ir -5.44 0.00 -6.67; Ir 5.44 0.00 -6.67; Ru 5.43 1.57 6.51; Ru -5.44 1.57 6.51; Ru 1.36 0.78 8.63; Ru -1.36 0.78 8.63; Ru 0.00 -1.57 8.63; Ir 0.00 -1.57 -8.91; Ir -1.36 0.78 -8.91; Ir 1.36 0.78 -8.91; Ru 2.72 -1.57 8.63; Ru 0.00 3.14 8.63; Ru -2.72 -1.57 8.63; Ru 6.80 -0.78 6.51; Ir -2.72 -1.57 -8.91; Ir 2.72 -1.57 -8.91; Ir 0.00 3.14 -8.91; Ru 4.08 0.78 8.63; Ru 2.72 3.14 8.63; Ru -4.08 0.78 8.63; Ir 4.08 0.78 -8.91; Ir -4.08 0.78 -8.91; Ru 5.43 -1.57 8.63; Ir 5.44 -1.57 -8.91; Ir -5.44 -1.57 -8.91; Ru -1.36 -0.78 10.74; Ru 0.00 1.57 10.74; Ru 1.36 -0.78 10.74; Ru 6.80 0.78 8.63; Ru -6.80 0.78 8.63; Ru -2.72 1.57 10.74; Ru 0.00 -3.14 10.74; Ru 2.72 1.57 10.74; Ir -6.80 0.78 -8.91; Ir 6.80 0.78 -8.91; Ru 4.08 -0.78 10.74; Ru -2.72 -3.14 10.74; Ru -4.08 -0.78 10.74; Ru -5.44 1.57 10.74; Ru -6.80 -0.78 10.74; Ru 6.80 -0.78 10.74"}, "run_times": ["relaxations with the learned potential PET-MAD, which propose the guest's sites, 3 runs (108 to 120 atoms): 73 to 122 s each on 16 vCPUs (AMD EPYC, Intel Xeon).", "r²SCAN relaxation, 7 runs (108 to 120 atoms): 135 to 1,074 s each on 8 vCPUs (AMD EPYC, Intel Xeon, Intel Xeon 6975P-C).", "r²SCAN single point, with a search for lower electronic states, in the DFT code, 2 runs (108 to 120 atoms): 302 to 888 s each on 16 vCPUs (AMD EPYC, Intel Xeon).", "r²SCAN single point, with a search for lower electronic states, in the DFT code, 2 runs (108 to 120 atoms): 38 to 90 s each on one H200.", "PBEsol stresses of the perfect crystal, for its lattice, in the DFT code (1 atoms): 5 s on 16 vCPUs (AMD EPYC).", "PBEsol single point, with a search for lower electronic states, in the DFT code, 2 runs (108 atoms): 173 to 196 s each on 8 vCPUs (AMD EPYC).", "RPBE stresses of the perfect crystal, for its lattice, in the DFT code (1 atoms): 5 s on 16 vCPUs (AMD EPYC).", "RPBE single point, with a search for lower electronic states, in the DFT code, 2 runs (108 atoms): 158 to 175 s each on 8 vCPUs (AMD EPYC).", "r²SCAN single point, with a search for lower electronic states, in the DFT code, 5 runs (120 to 121 atoms): 54 to 108 s each on one H100.", "PBEsol single point, with a search for lower electronic states, in the DFT code, 5 runs (120 to 121 atoms): 25 to 51 s each on one H100.", "PBEsol single point, with a search for lower electronic states, in the DFT code (120 atoms): 502 s on 16 vCPUs (Intel Xeon).", "RPBE single point, with a search for lower electronic states, in the DFT code, 5 runs (120 to 121 atoms): 28 to 40 s each on one H100.", "RPBE single point, with a search for lower electronic states, in the DFT code (120 atoms): 327 s on 16 vCPUs (AMD EPYC).", "r²SCAN relaxation (120 atoms): 16 s on one H200.", "r²SCAN relaxation, 6 runs (120 to 121 atoms): 18 to 24 s each on one H100."]}